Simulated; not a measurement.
{"formula": "Lu3Co", "space_group": "Pnma", "property": "magnetic moments under pressure", "method": {"name": "r²SCAN, from cells of slightly less and more volume with the shape and atoms relaxed, at 0 K", "program": "dft", "known_error": "In our tests of r²SCAN on three strongly magnetic metals, the net moment's fall with pressure was within 12% of the measured one in two of them, but three times too small in YFe₂, and in 29 crystals whose d ln m/d ln V was 1 or more, another meta-GGA found no magnetic order in half, and typically differed by a factor of two in the rest."}, "notes": ["The remaining notes are on the crystal's structure and ground state.", "r²SCAN puts the magnetic metals Cr, Fe and Co too low in energy beside many of their compounds, so one that has been made can seem unstable, most of all where that element is among its competing phases."], "caution": "The crystal's structure or ground state is in some doubt; see the notes after the results.", "structure": {"cell": {"a": 6.758, "b": 8.991, "c": 6.096}, "sites": [["Lu", "4c", 0.0426, 0.25, 0.1318], ["Lu", "8d", 0.1759, 0.0652, 0.6783], ["Co", "4c", 0.3915, 0.25, 0.964]], "relaxed_in": "r²SCAN", "starting_structure": "a calculated one from the Materials Project"}, "values": {"log_moment_slope_with_log_volume": null, "hydrostatic_bulk_modulus_GPa": 56.9}, "ground_state": {"method": "r²SCAN", "program": "dft", "energy_above_hull_meV_per_atom": 9, "magnetic_order": "antiferromagnetic", "kind_of_order_is_decided_in_this_method": false}, "notes_on_the_results": {"notes": ["With 2% less and more volume (steps of 0.02 in ln V), and the shape and atoms relaxed, in the same magnetic order, the pressure changes by +1.18 and −1.10 GPa, which is a bulk modulus of 56.9 GPa. Each 1% of volume changes a by 0.33%, b by 0.35% and c by 0.32%.", "The moments are lost when squeezed, so no slope is given. From the squeezed cell to the stretched one, the integral of the spin density's size is 0.000, 0.193 and 0.278 μB per atom.", "The remaining notes are on the crystal's structure and ground state.", "The magnetic order is undecided, since the lowest states are too close to rank with confidence. DFT often gives a metal weak moments that the real one lacks, so this one's may not be real."]}, "run_times": {"this_property": ["r²SCAN relaxation in a fixed cell, 10 runs (16 atoms, 240 k-points, spin-polarised): from 87 s (1 step) to 21 min (4 steps) on 16 vCPUs, summing to 2.1 h."]}}